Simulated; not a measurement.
{"film": "amorphous In–Ga–Zn oxide (In:Ga:Zn = 2:3:1)", "defect": "one added H", "method": "Plane-wave PAW DFT in VASP 6.6.1, with the potentials In_d, Ga_d_GW, Zn, O and H, at 450 eV, in a periodic amorphous cell of about 72 metal atoms, made self-consistent at the one k-point (¼, ¼, ¼). Each run begins with a rough one in PBEsol, which in a charged cell gives a BRMIX warning, as it starts from neutral atoms. Every run is a single point at a structure that r²SCAN relaxed in our DFT code, in a cell that a learned potential had quenched. A defect's structure is a minimum from a search about one site. It needn't be the lowest there, nor its charge the stable one. The cell has one defect for about 100 O, and a uniform background cancels any charge. Its O are matched to the perfect film's by the least movement, which also names any vacant site, and a distance from the defect is from the nearest of that site and its H. r²SCAN and LAK are meta-GGAs, and HSE06 is a screened hybrid. A hyperfine coupling, as ESR or ENDOR sees it, is between the cell's one unpaired electron and a nucleus, with the atoms at rest, scalar relativity and no spin–orbit coupling. It has an isotropic (Fermi contact) part and a dipolar one, and its principal values include both. The core's polarisation is included for O, and left out for the metals. The nuclear g-factors are 5.586 for ¹H, −0.758 for ¹⁷O, 1.231 for ¹¹⁵In, 1.344 for ⁶⁹Ga and 0.350 for ⁶⁷Zn, from PySCF's table. An atom's spin is that within its own sphere, so the atoms' spins add up to less than one, and H's small sphere holds only about 37% of a neutral H atom's. The spread is the share of the atoms over which the spin lies, by the participation ratio of their spins' sizes. The pattern's standard deviation is that in field of all the ESR lines together, resolved splittings included, from the couplings of all the cell's In, Ga and H, taken as those isotopes, over all directions, at a g of 2 and in a much greater field. It isn't one line's width, and where one nucleus gives most of it, ESR may see separate lines. In, Ga and Zn count as bonded to O within 2.65, 2.35 and 2.5 Å, and to H within 2.45, 2.2 and 2.25, and H to O within 1.3.", "film's_making": "The film is modelled by 8 cubic, periodic and stoichiometric cells of 174 atoms, with no surface and no hydrogen of their own. A learned potential cooled each from a melt, at 10 K/ps from 1,900 to 700 K, at no pressure. r²SCAN relaxed the cells to zero pressure, though a cube keeps a shear stress of about 1 GPa, and aged them: it put a vacancy (neutral, and +2) or a proton at each O, or a hydride beside each metal atom, relaxed, undid that and relaxed again, and kept any form that was over 0.04 eV lower with no O–O or metal–metal bond. A wider search can still find lower ones. A sputtered or ALD film isn't made so, and its structure may differ.", "known_errors": "Such a form is almost never the stable one, and many sites have none. Of about 2,100, 99% lay over the mean of the two neighbouring charges in HSE06, and a neutral H atom by 1.7 to 3.2 eV. In eight small radicals in r²SCAN, each element's largest principal values were on average within 3% of those of PySCF with all electrons. In another, whose spin lies in a p orbital of O, r²SCAN's isotropic part there was 50% too large, and HSE06's 4%. At a Zn with spin in its d shell, the core's term that is left out can exceed the isotropic coupling. In six defects' cells in r²SCAN, four k-points moved the largest isotropic coupling by at most 3%, though in three the gap closed, so a larger cell, which wasn't tried, might not hold the electron so. LAK's and HSE06's values are at r²SCAN's structure, and would differ at their own. No second code has repeated a film.", "lab_check": "Against the largest principal values at ten nuclei, of interstitial Zn in ZnSe, H in CaF₂, muonium in MgO and the radicals ZnH, GaO and InO, HSE06's median miss was 5%, with eight within 30%, which passes our bars of 15% and three quarters. r²SCAN's was 5%, and LAK's 6%. But the only Ga and In among them, in GaO and InO, were 46 and 68% too small in HSE06, 30 and 44% in r²SCAN, and 10 and 12% in LAK. We found no measured coupling of a vacancy, or in a film.", "series": "Hyperfine couplings: added H atoms in amorphous In–Ga–Zn oxide (In:Ga:Zn = 2:3:1)", "cell": {"name": "cell 1, site 86", "atoms_with_no_defect": "In24 Ga36 Zn12 O102", "side_Å": 13.03, "film's_density_g/cm³": 5.81}, "charge": "0", "hydrogen_is": "H on metal", "atoms_within_4_Å_of_the_defect_or_described_below,_by_their_numbers_in_this_cell,_xyz_in_Å": "H 174: 0.00 0.00 0.00; Zn 68: -1.27 1.20 -0.12; O 83: -1.07 -0.05 -1.99; O 138: -1.67 0.30 1.79; Ga 58: -0.70 -1.30 2.11; O 148: 0.25 -2.36 1.01; O 73: 0.56 2.16 -1.29; O 81: 2.61 -0.31 0.11; Ga 32: 2.19 1.40 -0.58; Ga 29: -0.31 -1.74 -2.33; O 119: 0.84 -0.45 2.78; O 103: 1.79 2.15 1.23; Zn 67: 2.10 -1.58 1.72; Ga 52: 1.05 1.32 2.74; O 86: 1.27 -2.41 -1.74; O 152: -3.23 0.44 -0.34; Zn 70: -0.13 1.31 -3.02; O 160: 2.43 0.22 -2.31; Ga 35: 2.83 -1.40 -1.42; O 135: -2.59 -2.10 1.40; O 72: -2.23 2.84 0.33; O 121: -1.57 -2.93 -1.60; Zn 69: -3.07 -0.57 -2.02; Ga 27: -3.52 -0.27 1.39; O 142: -0.39 2.47 2.92", "electrons": "one fewer than O²⁻, OH⁻, H⁻ and H₂ need, as with a neutral H atom or a hole on O", "energy_over_the_mean_of_the_two_neighbouring_charges'_forms_(at_−1,_the_one_that_was_searched_as_H⁻_on_metal)_in_HSE06_in_dft,_which_is_positive_if_this_form_is_never_the_stable_one_eV": 2.0, "spin's_spread": {"r²SCAN": 0.029, "LAK": 0.03, "HSE06": 0.026}, "atom_with_the_most_spin_in_its_sphere": {"r²SCAN": "H 174", "LAK": "H 174", "HSE06": "H 174"}, "nuclei,_which_are_any_H_and_the_atoms_with_the_most_spin_or_contact_density": [{"nucleus": "¹H of atom 174", "neighbours_(and_how_many_O_each_metal_has)": "Zn at 1.76 Å (5 O); nearest O at 2.26 and 2.46 Å", "spin_in_s,_p_and_d": {"r²SCAN": "0.270 0.001 0.000", "LAK": "0.271 0.001 0.000", "HSE06": "0.289 0.001 0.000"}, "isotropic_coupling_MHz": {"r²SCAN": 1039, "LAK": 1035, "HSE06": 1096}, "principal_values_MHz": {"r²SCAN": [1035, 1038, 1043], "LAK": [1031, 1035, 1039], "HSE06": [1091, 1095, 1100]}}, {"nucleus": "¹⁷O of atom 83", "neighbours_(and_how_many_O_each_metal_has)": "Ga at 1.88 Å (4 O), Zn at 1.95 Å (4 O), Zn at 2.07 Å (4 O), Zn at 2.26 Å (5 O); H at 2.26 Å", "from_the_defect_Å": 2.26, "in_the_perfect_film": "Ga at 1.88 Å (4 O), Zn at 1.96 Å (4 O), Zn at 2.09 Å (4 O), Zn at 2.11 Å (5 O)", "moved_from_there_Å": 0.14, "spin_in_s,_p_and_d": {"r²SCAN": "0.007 0.123 0.000", "LAK": "0.007 0.134 0.000", "HSE06": "0.007 0.117 0.000"}, "isotropic_coupling_MHz": {"r²SCAN": -53, "LAK": -60, "HSE06": -52}, "principal_values_MHz": {"r²SCAN": [-29, -29, -101], "LAK": [-35, -36, -108], "HSE06": [-29, -29, -98]}}, {"nucleus": "¹⁷O of atom 138", "neighbours_(and_how_many_O_each_metal_has)": "Ga at 1.90 Å (5 O), Ga at 1.94 Å (5 O), Ga at 1.98 Å (5 O), Zn at 2.15 Å (5 O)", "from_the_defect_Å": 2.46, "in_the_perfect_film": "Ga at 1.91 Å (5 O), Ga at 1.97 Å (5 O), Ga at 2.01 Å (5 O), Zn at 2.11 Å (5 O)", "moved_from_there_Å": 0.15, "spin_in_s,_p_and_d": {"r²SCAN": "0.005 0.073 0.000", "LAK": "0.005 0.074 0.000", "HSE06": "0.005 0.071 0.000"}, "isotropic_coupling_MHz": {"r²SCAN": -37.7, "LAK": -40.9, "HSE06": -37.1}, "principal_values_MHz": {"r²SCAN": [-23.3, -23.4, -66.5], "LAK": [-27.0, -27.2, -68.4], "HSE06": [-23.0, -23.1, -65.2]}}, {"nucleus": "⁶⁷Zn of atom 68", "neighbours": "O at 1.95, 2.11, 2.15, 2.26 and 2.38 Å; H at 1.76 Å; nearest metal Ga at 3.08 Å", "from_the_defect_Å": 1.76, "in_the_perfect_film": "O at 1.95, 2.11, 2.11, 2.13 and 2.28 Å; nearest metal Zn at 3.03 Å", "moved_from_there_Å": 0.12, "spin_in_s,_p_and_d": {"r²SCAN": "0.006 0.018 0.044", "LAK": "0.006 0.017 0.045", "HSE06": "0.010 0.021 0.037"}, "isotropic_coupling_MHz": {"r²SCAN": 22.7, "LAK": 22.1, "HSE06": 35.0}, "principal_values_MHz": {"r²SCAN": [11.3, 17.2, 39.6], "LAK": [10.5, 16.6, 39.4], "HSE06": [24.1, 28.9, 52.0]}}, {"nucleus": "⁶⁹Ga of atom 58", "neighbours": "O at 1.80, 1.86, 1.89, 1.90 and 2.17 Å; nearest metal Zn at 2.84 Å", "from_the_defect_Å": 2.58, "in_the_perfect_film": "O at 1.80, 1.87, 1.89, 1.91 and 2.16 Å; nearest metal Zn at 2.83 Å", "moved_from_there_Å": 0.03, "spin_in_s,_p_and_d": {"r²SCAN": "-0.002 -0.003 -0.001", "LAK": "-0.002 -0.003 -0.001", "HSE06": "-0.002 -0.003 -0.001"}, "isotropic_coupling_MHz": {"r²SCAN": -27.3, "LAK": -30.7, "HSE06": -27.4}, "principal_values_MHz": {"r²SCAN": [-26.5, -27.5, -27.9], "LAK": [-29.7, -31.2, -31.4], "HSE06": [-26.7, -27.6, -27.9]}}, {"nucleus": "⁶⁹Ga of atom 32", "neighbours": "O at 1.89, 1.89, 1.93, 2.00 and 2.11 Å; nearest metal Ga at 2.99 Å", "from_the_defect_Å": 2.66, "in_the_perfect_film": "O at 1.88, 1.89, 1.94, 1.99 and 2.11 Å; nearest metal Ga at 2.98 Å", "moved_from_there_Å": 0.02, "spin_in_s,_p_and_d": {"r²SCAN": "-0.002 -0.002 0.000", "LAK": "-0.002 -0.002 0.000", "HSE06": "-0.002 -0.002 0.000"}, "isotropic_coupling_MHz": {"r²SCAN": -27.4, "LAK": -28.2, "HSE06": -26.7}, "principal_values_MHz": {"r²SCAN": [-27.0, -27.4, -27.9], "LAK": [-27.9, -28.1, -28.8], "HSE06": [-26.0, -26.8, -27.2]}}, {"nucleus": "⁶⁹Ga of atom 29", "neighbours": "O at 1.82, 1.84, 1.88 and 1.88 Å; nearest metal Zn at 3.01 Å", "from_the_defect_Å": 2.92, "in_the_perfect_film": "O at 1.82, 1.84, 1.88 and 1.88 Å; nearest metal Zn at 2.99 Å", "moved_from_there_Å": 0.05, "spin_in_s,_p_and_d": {"r²SCAN": "-0.001 -0.002 0.000", "LAK": "-0.002 -0.003 0.000", "HSE06": "-0.001 -0.002 0.000"}, "isotropic_coupling_MHz": {"r²SCAN": -23.9, "LAK": -29.2, "HSE06": -22.5}, "principal_values_MHz": {"r²SCAN": [-23.3, -23.7, -24.7], "LAK": [-28.2, -28.7, -30.6], "HSE06": [-22.0, -22.3, -23.0]}}], "ESR_pattern's_standard_deviation_mT": {"whole": {"r²SCAN": 18.7, "LAK": 18.7, "HSE06": 19.7}, "without_the_nucleus_that_adds_most": {"r²SCAN": 2.4, "LAK": 2.6, "HSE06": 2.1}}, "run_times": ["r²SCAN single point with spin, and hyperfine couplings, in VASP (175 atoms): 1,900 s on 16 vCPUs (Intel Xeon).", "LAK single point with spin, and hyperfine couplings, in VASP (175 atoms): 3,868 s on 16 vCPUs (Intel Xeon).", "HSE06 single point with spin, and hyperfine couplings, in VASP (175 atoms): 6,199 s on 32 vCPUs (Intel Xeon)."]}